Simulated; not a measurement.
{"formula": "Sr2Au4Zn3Si", "space_group": "P-4m2", "property": "electric field gradients and quadrupole couplings", "method": {"name": "r²SCAN", "program": "dft", "known_error": "These runs use's own PAW data, which differ from the ground state's."}, "notes": ["The gradients are for atoms at rest. Vzz is the tensor's principal value of largest size. A coupling is the size of eQVzz/h, for the isotope's tabulated quadrupole moment Q (Stone, IAEA, INDC(NDS)-0833, 2021). A site's number counts its element's sites in the structure's order.", "Spin–orbit coupling is left out, which can move the gradients at and beside Au. In our tests it moved some heavy elements' by next to nothing, and Bi's in Bi₂Se₃ by over half."], "caution": "Some of these results are doubtful; see the notes after them.", "structure": {"cell": {"a": 4.536, "c": 10.147}, "sites": [["Sr", "2g", 0, 0.5, 0.251], ["Au", "1a", 0, 0, 0], ["Au", "1b", 0.5, 0.5, 0], ["Au", "2g", 0, 0.5, 0.6189], ["Zn", "1c", 0.5, 0.5, 0.5], ["Zn", "2g", 0, 0.5, 0.8725], ["Si", "1d", 0, 0, 0.5]], "relaxed_in": "r²SCAN", "starting_structure": "a calculated one from the Alexandria database"}, "values": {"sites": {"Sr": {"Vzz_1e21_V_per_m2": -0.47, "asymmetry": 0.93, "isotope": "87Sr", "quadrupole_coupling_size_MHz": 3.46, "highest_NQR_line_MHz": 0.535}, "Au1": {"Vzz_1e21_V_per_m2": 19.7, "asymmetry": 0.0, "Vzz_axis": "along c", "isotope": "197Au", "quadrupole_coupling_size_MHz": 260, "highest_NQR_line_MHz": 130}, "Au2": {"Vzz_1e21_V_per_m2": 17.0, "asymmetry": 0.0, "Vzz_axis": "along c", "isotope": "197Au", "quadrupole_coupling_size_MHz": 225, "highest_NQR_line_MHz": 113}, "Au3": {"Vzz_1e21_V_per_m2": 18.0, "asymmetry": 0.8, "Vzz_axis": "at right angles to c", "isotope": "197Au", "quadrupole_coupling_size_MHz": 239, "highest_NQR_line_MHz": 132}, "Zn1": {"Vzz_1e21_V_per_m2": 1.88, "asymmetry": 0.0, "isotope": "67Zn", "quadrupole_coupling_size_MHz": 5.55, "highest_NQR_line_MHz": 1.67}, "Zn2": {"Vzz_1e21_V_per_m2": -3.23, "asymmetry": 0.08, "isotope": "67Zn", "quadrupole_coupling_size_MHz": 9.54, "highest_NQR_line_MHz": 2.86}, "Si": {"Vzz_1e21_V_per_m2": -1.48, "asymmetry": 0.0}}}, "ground_state": {"method": "r²SCAN", "program": "dft", "energy_above_hull_meV_per_atom": 27, "magnetic_order": "none"}, "notes_on_the_results": {"notes": ["At Au2, a coarser mesh of k-points changes the gradient by 5%.", "By Löwdin's projections in the DFT code, Au1's d orbitals hold 9.77 electrons, and dxy + dx²−y² − (dxz + dyz)/2 − dz² is +0.01, with z along the axis of Vzz; Au2's d orbitals hold 9.77 electrons, and dxy + dx²−y² − (dxz + dyz)/2 − dz² is 0.00, with z along the axis of Vzz; Au3's d orbitals hold 9.64 electrons, and dxy + dx²−y² − (dxz + dyz)/2 − dz² is −0.02, with z along the axis of Vzz. These counts move charge from anions to cations, so they compare only between sites with like neighbours, and to about 0.03 electron. A positive imbalance makes Vzz more positive, but uneven p orbitals, which aren't counted, often outweigh it.", "The gradient at Au1, Au2 and Au3 is less sure than the known error says. Those of linear gold(I) were 11 to 38% too small, and those of square-planar gold(III) up to 1.9 mm/s off, most of all where the measured one is near zero.", "At Sr, Zn1, Zn2 and Si, a coarser mesh of k-points may change the gradient by up to a quarter, or by 0.04 × 10²¹ V/m² where it is small.", "Where the asymmetry is near 1, Vzz's sign and axis say little."]}, "run_times": {"this_property": ["r²SCAN single point with electric field gradients (10 atoms, 1,960 k-points): 4.0 min on 4 vCPUs (Intel Xeon).", "r²SCAN single point with electric field gradients on a coarser k-mesh as a check (10 atoms, 968 k-points): 42 s on 4 vCPUs (Intel Xeon).", "r²SCAN single point (10 atoms, 432 k-points): 45 s on 4 vCPUs (AMD EPYC).", "Together these used 22 vCPU-minutes."]}}